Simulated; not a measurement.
{"material": "amorphous Al₂Hf₂O₇ on monolayer WSe₂", "family": "amorphous insulators on monolayer channels", "design": {"channel": "WSe2", "host": "Hf", "guest": "Al", "share": 0.5, "nitrogen": 0}, "what": "one periodic stack of amorphous Al₂Hf₂O₇ and monolayer WSe₂, with two interfaces", "formula": "Al24Hf24W12H8O88Se24", "method": "A stack is periodic, with one perfect trigonal prismatic sheet of 12 formula units between the two faces of a film of the insulator. The film was melted and quenched alone by the learned potential PET-MAD, with every mass set to 25 u, and four hydrogens on each face, which extra anions balance (two H₂O in an oxide). Restraints kept it within 21 Å, the anions apart, and each hydrogen on an anion near its face. That potential, with D3's dispersion, laid the sheet on the film and set the stack's height. Then r²SCAN+rVV10 relaxed its atoms for up to about eight steps at Γ, and r²SCAN at one other k-point lined up the sheet and the film's middle by the potentials at their atoms. The insulator's edges are medians over 6 cells of the glass alone, which PET-MAD quenched and r²SCAN relaxed. They are from PBE0 with 1/ε∞ of exact exchange, in one snapshot of PET-MAD's zero-point and 300 K vibrations. The sheet is cut from the 2H crystal, as r²SCAN+rVV10 relaxes that. Its edges are the free sheet's in HSE06, each moved as spin–orbit coupling moves r²SCAN's. The code is our DFT code, but for the crystal, the spin–orbit shifts and the glass's ε∞, which are VASP's.", "check_against_measurements": {"summary": "This method failed its check, against 20 barriers for holes by photoemission on MoS₂ and WS₂ of one or more layers. A change of insulator was 1.31 eV off (root mean square), where 0.5 was allowed and predicting no change gives 1.28. The values were 1.0 eV off, and the worst, one each of TiO₂ and ZnO, 2.5 eV. Three changes of channel on silica were 0.95 eV off, against 0.57. Six conduction edges by internal photoemission were from 0.4 eV too low to 1.4 eV too high. These figures are from before hydrogen was tethered to the anions in the melt. The channel's gap, which the barrier for electrons subtracts, is unchecked, as are the density, the permittivity and the bonds.", "properties": {}}, "caveats": ["The barriers rest on the dipoles of the film's faces, which the potential and the assumed amount of hydrogen set, and the standard errors leave that out. The potential feels no long-range field, and nothing keeps a film unpolarised. So a stack's barriers are for the film's middle, between faces whose own can differ by 2 eV. An insulator that is grown on a sheet may meet it quite differently, and its screening of the sheet's gap isn't included.", "A stack has a gap if r²SCAN gives it over 0.3 eV at its one k-point. The others are averaged in, and the mean is unsound if they are the majority.", "By our own rule, a cell is partly crystallised if its cations' strongest Bragg peak is over half a perfect crystal's. Glassy ones have 0.15 to 0.4 of it, and some lie between.", "The hybrid's gaps of these glasses can miss those of real films by about 2 eV either way. Silica's is 9.9 eV against a measured 8.9 (Afanas'ev and Stesmans, 2000).", "The quick quench leaves defects in some films, such as molecules of water, or silicon with under four anions."], "this_stack": {"electron_barrier_ev": 1.486, "hole_barrier_ev": 3.393, "r2scan_gap_at_one_k_point_ev": 2.256}, "mean_of_all_stacks": {"electron_barrier_ev": 1.553, "hole_barrier_ev": 3.326, "percent_with_a_gap": 100.0}, "partly_crystallised": false, "strongest_bragg_peak_of_the_cations": 0.248, "closest_pair_across_without_hydrogen": {"atoms": "Se–O", "angstrom": 2.96}, "hydrogens_on_no_anion": 0, "quench_ps": 13.8, "structure_from_learned_potential": {"lattice_angstrom": [[11.424, 0.0, 0.0], [-5.712, 9.894, 0.0], [0.0, 0.0, 24.572]], "sites_fractional": [["W", 0.1587, 0.6787, 0.0603], ["Se", 0.8264, 0.3442, 0.9901], ["Se", 0.8233, 0.3451, 0.1251], ["W", 0.3251, 0.0102, 0.0591], ["Se", 0.9946, 0.6781, 0.9909], ["Se", 0.9899, 0.6771, 0.1267], ["W", 0.1599, 0.1771, 0.0583], ["Se", 0.8261, 0.8434, 0.9902], ["Se", 0.8247, 0.8437, 0.1259], ["W", 0.3268, 0.5096, 0.0598], ["Se", 0.9932, 0.1775, 0.9905], ["Se", 0.993, 0.1753, 0.1257], ["W", 0.4917, 0.8438, 0.0588], ["Se", 0.1584, 0.5102, 0.9945], ["Se", 0.1571, 0.5079, 0.1273], ["W", 0.4919, 0.3442, 0.0583], ["Se", 0.1593, 0.0099, 0.9908], ["Se", 0.1585, 0.0107, 0.1265], ["W", 0.6588, 0.6769, 0.058], ["Se", 0.3256, 0.3446, 0.9908], ["Se", 0.3262, 0.3428, 0.1268], ["W", 0.8272, 0.0105, 0.0578], ["Se", 0.4905, 0.6768, 0.9912], ["Se", 0.4935, 0.6777, 0.1264], ["W", 0.6588, 0.1788, 0.0576], ["Se", 0.3244, 0.843, 0.9918], ["Se", 0.327, 0.8451, 0.1274], ["W", 0.8253, 0.5116, 0.0576], ["Se", 0.4909, 0.1765, 0.9906], ["Se", 0.493, 0.1782, 0.1261], ["W", 0.9922, 0.8439, 0.0586], ["Se", 0.6582, 0.5105, 0.99], ["Se", 0.659, 0.5109, 0.1256], ["W", 0.9897, 0.3411, 0.0591], ["Se", 0.6586, 0.0099, 0.9906], ["Se", 0.6615, 0.014, 0.1246], ["O", 0.2599, 0.9457, 0.5532], ["O", 0.7598, 0.7656, 0.7625], ["O", 0.2903, 0.8862, 0.4061], ["O", 0.7134, 0.0622, 0.6067], ["O", 0.8999, 0.0544, 0.7572], ["O", 0.9358, 0.8612, 0.5836], ["Hf", 0.4367, 0.6858, 0.6011], ["Al", 0.0161, 0.6078, 0.5156], ["O", 0.6021, 0.4739, 0.3517], ["O", 0.3105, 0.8448, 0.7495], ["Al", 0.0475, 0.0217, 0.5583], ["O", 0.4022, 0.8451, 0.5963], ["O", 0.599, 0.2719, 0.7325], ["O", 0.451, 0.4482, 0.747], ["Al", 0.5677, 0.439, 0.4208], ["O", 0.8663, 0.5247, 0.4133], ["Hf", 0.7678, 0.1073, 0.3963], ["O", 0.7396, 0.1069, 0.7098], ["O", 0.0684, 0.114, 0.6763], ["O", 0.6731, 0.5909, 0.4572], ["O", 0.2046, 0.4314, 0.2619], ["O", 0.197, 0.3551, 0.3802], ["O", 0.5341, 0.3791, 0.8264], ["O", 0.5537, 0.4391, 0.2524], ["O", 0.8881, 0.2439, 0.219], ["O", 0.355, 0.6247, 0.4176], ["Al", 0.2357, 0.8156, 0.5973], ["O", 0.725, 0.0616, 0.3139], ["Hf", 0.4845, 0.0641, 0.5483], ["Hf", 0.2704, 0.5315, 0.3441], ["O", 0.6731, 0.9916, 0.8126], ["O", 0.4288, 0.2993, 0.6534], ["Al", 0.5836, 0.5685, 0.2976], ["O", 0.6243, 0.2659, 0.5346], ["Hf", 0.1955, 0.9268, 0.4732], ["O", 0.4476, 0.1905, 0.3241], ["O", 0.5597, 0.0463, 0.405], ["O", 0.4597, 0.6138, 0.3119], ["Hf", 0.1442, 0.315, 0.5822], ["Hf", 0.4396, 0.8385, 0.4338], ["Hf", 0.4515, 0.1404, 0.4023], ["O", 0.3122, 0.6329, 0.6706], ["O", 0.9163, 0.0658, 0.4121], ["O", 0.5139, 0.1112, 0.6339], ["O", 0.0148, 0.7422, 0.4773], ["Al", 0.247, 0.1818, 0.656], ["Hf", 0.1326, 0.4606, 0.6973], ["O", 0.414, 0.8065, 0.3439], ["Hf", 0.8936, 0.1095, 0.6615], ["O", 0.2829, 0.7443, 0.4897], ["Hf", 0.9229, 0.492, 0.3361], ["O", 0.734, 0.3318, 0.2961], ["Hf", 0.1974, 0.2272, 0.4341], ["O", 0.5079, 0.72, 0.7707], ["O", 0.0101, 0.3109, 0.6383], ["O", 0.2594, 0.3713, 0.6536], ["Al", 0.2543, 0.7985, 0.3406], ["O", 0.0315, 0.5497, 0.686], ["O", 0.1813, 0.5584, 0.8696], ["O", 0.8717, 0.7901, 0.395], ["O", 0.9878, 0.3506, 0.7563], ["O", 0.7153, 0.7447, 0.3005], ["O", 0.2291, 0.0764, 0.3943], ["O", 0.18, 0.2913, 0.7607], ["O", 0.1059, 0.0368, 0.4892], ["O", 0.0489, 0.4879, 0.4859], ["O", 0.7872, 0.1628, 0.4834], ["O", 0.1981, 0.1638, 0.5859], ["Al", 0.3345, 0.3188, 0.7987], ["Hf", 0.2502, 0.5484, 0.4891], ["O", 0.1464, 0.6173, 0.3459], ["O", 0.7858, 0.9008, 0.6696], ["Al", 0.8833, 0.7825, 0.3205], ["Al", 0.8547, 0.6597, 0.4392], ["O", 0.6164, 0.313, 0.4287], ["Al", 0.4321, 0.4492, 0.6753], ["O", 0.6844, 0.5914, 0.5626], ["Al", 0.0101, 0.6627, 0.6489], ["Al", 0.0345, 0.3865, 0.2443], ["Hf", 0.7902, 0.3435, 0.4672], ["O", 0.5519, 0.9535, 0.5067], ["O", 0.3103, 0.4249, 0.846], ["O", 0.3939, 0.0836, 0.4805], ["O", 0.4596, 0.6291, 0.5179], ["Hf", 0.7456, 0.0022, 0.5349], ["Hf", 0.2056, 0.0507, 0.3091], ["O", 0.84, 0.4983, 0.5227], ["Hf", 0.0951, 0.0754, 0.7583], ["Hf", 0.3869, 0.6406, 0.8412], ["O", 0.9621, 0.2363, 0.8525], ["Hf", 0.7658, 0.7444, 0.6224], ["O", 0.6533, 0.8756, 0.3964], ["O", 0.5325, 0.8722, 0.6935], ["O", 0.1805, 0.3316, 0.4984], ["Al", 0.2081, 0.9007, 0.7232], ["O", 0.7617, 0.8506, 0.4893], ["O", 0.8379, 0.3016, 0.3938], ["Hf", 0.6036, 0.5925, 0.793], ["O", 0.3965, 0.3235, 0.434], ["O", 0.0445, 0.8584, 0.7566], ["Hf", 0.5912, 0.8364, 0.3112], ["O", 0.249, 0.2071, 0.2593], ["O", 0.2513, 0.5713, 0.771], ["O", 0.7494, 0.2992, 0.8249], ["Al", 0.8113, 0.892, 0.4213], ["O", 0.0757, 0.6672, 0.5811], ["O", 0.8747, 0.6838, 0.6742], ["Al", 0.8808, 0.7152, 0.7457], ["O", 0.2378, 0.9017, 0.2949], ["Hf", 0.8245, 0.1941, 0.7955], ["Al", 0.5856, 0.3448, 0.3002], ["O", 0.9002, 0.6424, 0.3105], ["O", 0.0113, 0.9434, 0.3041], ["O", 0.7661, 0.5543, 0.7794], ["O", 0.1602, 0.8235, 0.6585], ["Al", 0.5693, 0.2761, 0.6652], ["O", 0.2406, 0.1448, 0.8132], ["O", 0.9497, 0.1069, 0.5689], ["O", 0.7029, 0.4092, 0.6326], ["Al", 0.5984, 0.0309, 0.6619], ["Al", 0.8044, 0.2227, 0.2809], ["O", 0.9669, 0.3423, 0.3114], ["O", 0.4385, 0.8266, 0.8667], ["O", 0.5555, 0.8556, 0.2365], ["O", 0.6459, 0.803, 0.576], ["O", 0.5401, 0.6102, 0.6488], ["Al", 0.6969, 0.4371, 0.5656], ["Hf", 0.6922, 0.8972, 0.7437], ["O", 0.2471, 0.523, 0.5731], ["O", 0.5553, 0.6356, 0.8617], ["Al", 0.6346, 0.6788, 0.514], ["O", 0.0172, 0.5314, 0.2481], ["Al", 0.3742, 0.7414, 0.7286], ["Al", 0.6751, 0.37, 0.7872], ["O", 0.2465, 0.0702, 0.7079], ["Hf", 0.1217, 0.3857, 0.8194], ["H", 0.0104, 0.5912, 0.2226], ["H", 0.3427, 0.27, 0.2501], ["H", 0.581, 0.9221, 0.2082], ["H", 0.2227, 0.3556, 0.2593], ["H", 0.3763, 0.8593, 0.8608], ["H", 0.5906, 0.9464, 0.8353], ["H", 0.5375, 0.3717, 0.8654], ["H", 0.1612, 0.5453, 0.9083]]}, "structure_after_r2scan": {"lattice_angstrom": [[11.424, 0.0, 0.0], [-5.712, 9.894, 0.0], [0.0, 0.0, 24.572]], "sites_fractional": [["W", 0.0787, 0.6278, 0.0512], ["Se", 0.7456, 0.2926, 0.9817], ["Se", 0.744, 0.2926, 0.1189], ["W", 0.2455, 0.9594, 0.0501], ["Se", 0.9126, 0.6262, 0.9824], ["Se", 0.9105, 0.6258, 0.1187], ["W", 0.0779, 0.1266, 0.0499], ["Se", 0.7469, 0.7935, 0.9813], ["Se", 0.744, 0.7914, 0.1181], ["W", 0.2469, 0.4592, 0.0498], ["Se", 0.9111, 0.1255, 0.9817], ["Se", 0.9112, 0.1236, 0.1187], ["W", 0.4105, 0.7923, 0.0494], ["Se", 0.0748, 0.457, 0.9851], ["Se", 0.079, 0.4575, 0.118], ["W", 0.4107, 0.2924, 0.0493], ["Se", 0.0781, 0.9592, 0.9823], ["Se", 0.0785, 0.9599, 0.118], ["W", 0.5792, 0.6269, 0.0489], ["Se", 0.244, 0.2923, 0.9812], ["Se", 0.2454, 0.2929, 0.118], ["W", 0.747, 0.9589, 0.0498], ["Se", 0.4119, 0.6269, 0.9811], ["Se", 0.4132, 0.6267, 0.1174], ["W", 0.5786, 0.1289, 0.0498], ["Se", 0.2437, 0.7923, 0.982], ["Se", 0.2466, 0.794, 0.1187], ["W", 0.7455, 0.4586, 0.0501], ["Se", 0.4111, 0.1257, 0.9815], ["Se", 0.4115, 0.1273, 0.118], ["W", 0.9111, 0.7922, 0.0503], ["Se", 0.5791, 0.4586, 0.9814], ["Se", 0.5777, 0.4596, 0.1171], ["W", 0.9081, 0.2884, 0.0512], ["Se", 0.5798, 0.9612, 0.9824], ["Se", 0.5786, 0.9608, 0.116], ["O", 0.2782, 0.9591, 0.5554], ["O", 0.7741, 0.7701, 0.762], ["O", 0.3082, 0.8947, 0.4082], ["O", 0.7282, 0.0728, 0.6077], ["O", 0.9167, 0.0573, 0.7658], ["O", 0.9553, 0.874, 0.5858], ["Hf", 0.4575, 0.7008, 0.6036], ["Al", 0.0366, 0.6211, 0.5182], ["O", 0.6219, 0.4878, 0.3549], ["O", 0.3301, 0.8564, 0.7512], ["Al", 0.0671, 0.0343, 0.5604], ["O", 0.4243, 0.8628, 0.5981], ["O", 0.6128, 0.2807, 0.7358], ["O", 0.474, 0.4579, 0.7487], ["Al", 0.5899, 0.4524, 0.424], ["O", 0.8899, 0.5394, 0.4164], ["Hf", 0.7896, 0.1226, 0.3976], ["O", 0.762, 0.1176, 0.7114], ["O", 0.0842, 0.1307, 0.6807], ["O", 0.6958, 0.6043, 0.4603], ["O", 0.2233, 0.4489, 0.2618], ["O", 0.2219, 0.3689, 0.382], ["O", 0.553, 0.3875, 0.8296], ["O", 0.578, 0.4555, 0.2551], ["O", 0.9056, 0.2652, 0.2187], ["O", 0.3753, 0.6387, 0.4192], ["Al", 0.2563, 0.8303, 0.5998], ["O", 0.7474, 0.0776, 0.3156], ["Hf", 0.5046, 0.0734, 0.5511], ["Hf", 0.2915, 0.5441, 0.3449], ["O", 0.6905, 0.0047, 0.8142], ["O", 0.4423, 0.3079, 0.6565], ["Al", 0.6061, 0.584, 0.3003], ["O", 0.6448, 0.2775, 0.5378], ["Hf", 0.2165, 0.9411, 0.4747], ["O", 0.4688, 0.2055, 0.3269], ["O", 0.5817, 0.0612, 0.4067], ["O", 0.4809, 0.6272, 0.3149], ["Hf", 0.1668, 0.3304, 0.5838], ["Hf", 0.4607, 0.8523, 0.4352], ["Hf", 0.4755, 0.1574, 0.405], ["O", 0.3296, 0.6502, 0.6713], ["O", 0.9369, 0.0791, 0.4141], ["O", 0.5328, 0.1227, 0.6373], ["O", 0.036, 0.7558, 0.4799], ["Al", 0.2609, 0.1928, 0.66], ["Hf", 0.1501, 0.4766, 0.6969], ["O", 0.437, 0.8227, 0.3452], ["Hf", 0.9119, 0.1253, 0.6609], ["O", 0.3045, 0.7571, 0.4926], ["Hf", 0.9445, 0.5052, 0.3386], ["O", 0.7549, 0.3464, 0.2996], ["Hf", 0.2188, 0.2405, 0.4365], ["O", 0.525, 0.7288, 0.7743], ["O", 0.0292, 0.3271, 0.6369], ["O", 0.2784, 0.3873, 0.6557], ["Al", 0.2763, 0.8123, 0.3419], ["O", 0.0449, 0.5622, 0.6891], ["O", 0.2061, 0.5686, 0.8708], ["O", 0.8922, 0.8039, 0.3976], ["O", 0.0119, 0.3536, 0.755], ["O", 0.7375, 0.7602, 0.3034], ["O", 0.2507, 0.0889, 0.3972], ["O", 0.2073, 0.299, 0.763], ["O", 0.1274, 0.0519, 0.4917], ["O", 0.0683, 0.4996, 0.489], ["O", 0.8073, 0.1749, 0.4853], ["O", 0.2147, 0.1753, 0.5897], ["Al", 0.3599, 0.3261, 0.8016], ["Hf", 0.272, 0.5634, 0.4908], ["O", 0.1693, 0.6307, 0.3479], ["O", 0.8082, 0.9171, 0.6716], ["Al", 0.9052, 0.7972, 0.3232], ["Al", 0.8767, 0.6741, 0.4414], ["O", 0.6406, 0.3276, 0.4313], ["Al", 0.4511, 0.4609, 0.6776], ["O", 0.7044, 0.6042, 0.5656], ["Al", 0.0295, 0.6775, 0.6509], ["Al", 0.0521, 0.4038, 0.2445], ["Hf", 0.8154, 0.3581, 0.4704], ["O", 0.5725, 0.9645, 0.5079], ["O", 0.3408, 0.442, 0.8454], ["O", 0.4165, 0.0905, 0.4821], ["O", 0.4809, 0.6429, 0.5199], ["Hf", 0.7649, 0.0136, 0.5364], ["Hf", 0.2284, 0.0659, 0.3114], ["O", 0.8608, 0.5113, 0.5264], ["Hf", 0.1123, 0.0849, 0.7629], ["Hf", 0.4129, 0.6567, 0.8476], ["O", 0.9909, 0.2557, 0.8541], ["Hf", 0.7862, 0.7586, 0.6255], ["O", 0.6738, 0.8897, 0.3983], ["O", 0.5528, 0.8822, 0.696], ["O", 0.2038, 0.3464, 0.5001], ["Al", 0.2259, 0.9112, 0.7262], ["O", 0.7814, 0.8635, 0.4912], ["O", 0.8634, 0.3173, 0.3967], ["Hf", 0.621, 0.6016, 0.7963], ["O", 0.419, 0.3329, 0.4375], ["O", 0.0615, 0.8653, 0.7596], ["Hf", 0.6139, 0.8521, 0.3124], ["O", 0.2702, 0.2223, 0.2615], ["O", 0.2679, 0.5814, 0.7706], ["O", 0.7748, 0.3121, 0.8255], ["Al", 0.8312, 0.9055, 0.4232], ["O", 0.0972, 0.6809, 0.5836], ["O", 0.8932, 0.6961, 0.6762], ["Al", 0.8982, 0.7223, 0.7483], ["O", 0.2617, 0.9187, 0.2973], ["Hf", 0.8501, 0.2048, 0.7986], ["Al", 0.6069, 0.3599, 0.3028], ["O", 0.9214, 0.6566, 0.3144], ["O", 0.034, 0.9589, 0.3081], ["O", 0.7847, 0.5635, 0.7826], ["O", 0.1797, 0.8365, 0.6609], ["Al", 0.5838, 0.2859, 0.6685], ["O", 0.2596, 0.1522, 0.8176], ["O", 0.9673, 0.1176, 0.571], ["O", 0.7159, 0.421, 0.6361], ["Al", 0.6168, 0.0413, 0.6647], ["Al", 0.8243, 0.2376, 0.2813], ["O", 0.9872, 0.3561, 0.3122], ["O", 0.4539, 0.8434, 0.8653], ["O", 0.5789, 0.8663, 0.238], ["O", 0.6667, 0.8162, 0.5783], ["O", 0.5575, 0.623, 0.6511], ["Al", 0.7161, 0.4487, 0.5686], ["Hf", 0.7133, 0.908, 0.7465], ["O", 0.2693, 0.538, 0.5749], ["O", 0.5834, 0.6556, 0.8654], ["Al", 0.656, 0.692, 0.5167], ["O", 0.0395, 0.5507, 0.2508], ["Al", 0.3928, 0.7513, 0.7318], ["Al", 0.6946, 0.3795, 0.7898], ["O", 0.2604, 0.0793, 0.7108], ["Hf", 0.151, 0.4, 0.8183], ["H", 0.0199, 0.604, 0.2264], ["H", 0.3626, 0.2838, 0.2501], ["H", 0.5784, 0.9098, 0.2046], ["H", 0.2423, 0.374, 0.2581], ["H", 0.3923, 0.8776, 0.8625], ["H", 0.6052, 0.9617, 0.8353], ["H", 0.5563, 0.3822, 0.869], ["H", 0.1679, 0.5499, 0.9071]]}, "definitions": "The barrier for holes is the channel's valence edge less the insulator's, and that for electrons is the insulator's conduction edge less the channel's. By our own rule, the glass's valence edge passes over one filled level for every 20 anions, which in oxides usually puts it 0.2 to 0.7 eV under the highest, and with nitrogen can put it further. Its conduction edge passes over up to as many empty levels that are spread over fewer than ten atoms.", "run_times": ["r²SCAN and HSE06 on the channel in our DFT code, 2 runs (3 to 12 atoms): 24 to 45 s each on 16 vCPUs (AMD EPYC, Intel Xeon).", "melt, quench and vibrations of the glass with PET-MAD, 6 runs (110 atoms): 1,183 to 3,055 s each on 4 vCPUs (AMD EPYC, Intel Xeon).", "r²SCAN relaxation of the glass in our DFT code, 6 runs (110 atoms): 103 to 421 s each on 16 vCPUs (AMD EPYC, Intel Xeon).", "levels of the glass in our DFT code, once with HSE06 and twice with dielectric-dependent PBE0, 6 runs (110 atoms): 289 to 497 s each on 16 vCPUs (AMD EPYC).", "melt and quench of the film with PET-MAD, 16 runs (144 atoms): 2,312 to 3,103 s each on 4 vCPUs (AMD EPYC).", "relaxation of the sheet on the film with PET-MAD and D3, 16 runs (180 atoms): 333 to 708 s each on 4 vCPUs (AMD EPYC, Intel Xeon).", "r²SCAN+rVV10 relaxation of the stack in our DFT code, 16 runs (180 atoms): 97 to 566 s each on 16 vCPUs (AMD EPYC, Intel Xeon)."]}